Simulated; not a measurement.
{"formula": "Sr3Cu4Ga4", "space_group": "Immm", "property": "plasma frequency and Fermi velocity", "method": {"name": "r²SCAN", "program": "The DFT code and BoltzTraP2 26.3.1", "known_error": "In our tests on 28 metals, its plasma frequencies missed the measured ones by 13% in the median and were mostly too high, most of all in the magnets Fe and FeSn, at 1.7 and 2.6 times the measured."}, "notes": ["BoltzTraP2 interpolated the bands from 5440 irreducible k-points. The sums over the Fermi surface are at 300 K, without spin–orbit coupling. The plasma frequency is Drude's, unscreened. All electrons are taken to have one mean free path λ, which isn't calculated. Correlations that make electrons heavier are left out."], "values": {"plasma_frequency_eV": 4.22, "rms_fermi_velocity_1e5_m_per_s": 5.32, "resistivity_times_mean_free_path_1e-16_ohm_m2": 15.3, "lowest_plasma_frequency_eV": 2.81, "highest_plasma_frequency_eV": 4.96, "resistivity_times_mean_free_path_along_best_axis_1e-16_ohm_m2": 11.2, "resistivity_times_mean_free_path_along_worst_axis_1e-16_ohm_m2": 33.5}, "structure": {"cell": {"a": 4.36, "b": 4.382, "c": 24.812}, "sites": [["Sr", "2a", 0, 0, 0], ["Sr", "4j", 0.5, 0, 0.1509], ["Cu", "4i", 0, 0, 0.2484], ["Cu", "4j", 0.5, 0, 0.3986], ["Ga", "4i", 0, 0, 0.4475], ["Ga", "4j", 0.5, 0, 0.2964]], "relaxed_in": "r²SCAN", "starting_structure": "a calculated one from the Alexandria database"}, "ground_state": {"method": "r²SCAN", "program": "dft", "energy_above_hull_meV_per_atom": 55, "magnetic_order": "none"}, "notes_on_the_results": {"notes": ["The plasma frequency is 4.96 eV along b, 4.58 along a and 2.81 along c, with a root mean square of 4.22. On their own k-mesh, these sums have 0.52 states per eV and atom at the Fermi level.", "The resistivity times λ is 11.2 × 10⁻¹⁶ Ω m² along b, 13.1 along a and 33.5 along c, with a harmonic mean of 15.3.", "The remaining notes are on the crystal's structure and ground state.", "The crystal's relaxation began in space group C2/m with 11 atoms in the primitive cell, and ended within 0.03 Å of the higher symmetry of space group Immm."]}, "run_times": {"this_property": ["r²SCAN single point with band energies, 14 runs (11 atoms, 200 k-points): from 13 s (bands at 95 k-points) to 45 s (bands at 1,088 k-points) on 16 vCPUs (AMD EPYC), summing to 7.0 min.", "BoltzTraP2, band interpolation and Boltzmann transport, 4 runs (11 atoms, 9 bands): from 4 s (95 irreducible k-points) to 14 s (1,777 irreducible k-points) on 4 vCPUs (Intel Xeon), summing to 33 s.", "BoltzTraP2, band interpolation and Boltzmann transport (11 atoms, 9 bands, 5,440 irreducible k-points): 1.9 min on 32 vCPUs (AMD EPYC).", "Together these used 2.9 vCPU-hours."]}}